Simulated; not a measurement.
{"formula": "AlSiP3", "space_group": "Pnma", "property": "phonon spectrum", "method": {"name": "harmonic phonons by finite displacements in r²SCAN", "program": "The DFT code for the forces and phonopy 4.13 for the interpolation, with our own scripts for the force constants and sums", "known_error": "In our tests of r²SCAN on insulators without moments, the highest optical frequency at Γ, without any longitudinal shift, was typically 1.3% from the measured one (91 crystals) and the entropy at 298 K 1.2% (62), with nine in ten within about 6 and 4%, but one soft polar mode was 30% too low."}, "notes": ["The force constants are from frozen waves at 8 distinct wavevectors, on a superlattice that is at least 11 Å across.", "The LO–TO splitting is from Born charges and ε∞ found by perturbation theory with r²SCAN.", "The sums over the modes are given whether or not the crystal survives to each temperature, and leave out anharmonicity and thermal expansion.", "An instability between the calculated wavevectors could be missed, as could a weak one to a uniform strain.", "The Debye temperature is that of a Debye spectrum with the same mean frequency, and can lie far from the usual one, which rests on the sound waves.", "The dispersion's lines are in the reciprocal axes of the conventional cell, and run from Γ up to the wave that doubles the primitive cell. A point with * is interpolated, which is least sure for the lowest branches, and can make a real mode imaginary. At ζ = 0 the longitudinal modes have their shift for that direction.", "Wavevectors q are in the reciprocal axes of the conventional cell."], "values": {"has_imaginary_modes": false, "highest_frequency_cm-1": 514, "optical_frequencies_at_gamma_cm-1": [121, 122, 140, 154, 154, 156, 161, 174, 176, 182, 183, 194, 199, 200, 211, 218, 222, 229, 239, 252, 252, 262, 262, 265, 285, 289, 302, 303, 304, 314, 315, 324, 328, 342, 346, 359, 368, 385, 394, 396, 401, 436, 445, 457, 463, 467, 469, 474, 477, 482, 484, 484, 487, 496, 497, 501, 514], "frequencies_at_zone_boundary_cm-1": {"q = (0, 1/2, 0)": [76, 76, 79, 79, 133, 133, 160, 160, 165, 165, 185, 185, 186, 186, 190, 190, 201, 201, 205, 205, 231, 231, 244, 244, 273, 273, 282, 282, 305, 305, 307, 307, 315, 315, 329, 329, 342, 342, 364, 364, 390, 390, 399, 399, 439, 439, 462, 462, 471, 471, 473, 473, 483, 483, 487, 487, 504, 504, 505, 505], "q = (1/2, 0, 0)": [107, 107, 116, 116, 152, 152, 159, 159, 164, 164, 171, 171, 193, 193, 195, 195, 216, 216, 225, 225, 230, 230, 238, 238, 256, 256, 268, 268, 273, 273, 285, 285, 316, 316, 318, 318, 359, 359, 366, 366, 410, 410, 415, 415, 449, 449, 459, 459, 468, 468, 477, 477, 484, 484, 486, 486, 498, 498, 507, 507], "q = (0, 0, 1/2)": [107, 107, 116, 116, 125, 125, 157, 157, 169, 169, 171, 171, 177, 177, 189, 189, 212, 212, 216, 216, 232, 232, 246, 246, 261, 261, 266, 266, 269, 269, 285, 285, 321, 321, 356, 356, 362, 362, 374, 374, 392, 392, 397, 397, 441, 441, 463, 463, 468, 468, 472, 472, 486, 486, 486, 486, 498, 498, 511, 511], "q = (0, 1/2, 1/2)": [112, 112, 120, 120, 142, 142, 155, 155, 171, 171, 179, 179, 195, 195, 196, 196, 201, 201, 220, 220, 223, 223, 229, 229, 256, 256, 260, 260, 276, 276, 288, 288, 322, 322, 352, 352, 360, 360, 376, 376, 394, 394, 396, 396, 441, 441, 462, 462, 469, 469, 470, 470, 484, 484, 486, 486, 502, 502, 505, 505], "q = (1/2, 1/2, 0)": [130, 130, 130, 130, 141, 141, 141, 141, 181, 181, 181, 181, 194, 194, 194, 194, 225, 225, 225, 225, 236, 236, 236, 236, 246, 246, 246, 246, 278, 278, 278, 278, 319, 319, 319, 319, 363, 363, 363, 363, 413, 413, 413, 413, 453, 453, 453, 453, 474, 474, 474, 474, 483, 483, 483, 483, 502, 502, 502, 502], "q = (1/2, 0, 1/2)": [133, 133, 138, 138, 142, 142, 147, 147, 156, 156, 170, 170, 179, 179, 199, 199, 204, 204, 207, 207, 210, 210, 245, 245, 257, 257, 281, 281, 282, 282, 293, 293, 295, 295, 359, 359, 361, 361, 378, 378, 409, 409, 414, 414, 448, 448, 462, 462, 471, 471, 477, 477, 479, 479, 482, 482, 500, 500, 512, 512], "q = (1/2, 1/2, 1/2)": [139, 139, 139, 139, 151, 151, 151, 151, 174, 174, 174, 174, 181, 181, 181, 181, 209, 209, 209, 209, 241, 241, 241, 241, 251, 251, 251, 251, 283, 283, 283, 283, 321, 321, 321, 321, 375, 375, 375, 375, 411, 411, 411, 411, 454, 454, 454, 454, 473, 473, 473, 473, 482, 482, 482, 482, 504, 504, 504, 504]}, "dispersion_cm-1": {"(ζ, 0, 0)": {"ζ = 0": [0, 0, 0, 121, 122, 140, 153, 154, 156, 161, 174, 176, 182, 183, 195, 199, 200, 212, 218, 222, 229, 239, 252, 252, 262, 262, 265, 286, 289, 302, 303, 304, 314, 315, 324, 328, 342, 348, 359, 368, 385, 394, 396, 413, 436, 445, 463, 467, 469, 469, 474, 482, 484, 484, 487, 490, 496, 497, 501, 514], "ζ = 1/4*": [61, 64, 116, 129, 139, 148, 152, 154, 155, 157, 169, 171, 181, 187, 192, 194, 203, 206, 213, 232, 234, 236, 240, 253, 262, 265, 275, 276, 278, 293, 296, 297, 313, 316, 317, 323, 344, 360, 365, 370, 391, 394, 409, 419, 438, 450, 462, 467, 467, 469, 475, 482, 483, 486, 486, 486, 497, 500, 500, 512], "ζ = 1/2": [107, 107, 116, 116, 152, 152, 159, 159, 164, 164, 171, 171, 193, 193, 195, 195, 216, 216, 225, 225, 230, 230, 238, 238, 256, 256, 268, 268, 273, 273, 285, 285, 316, 316, 318, 318, 359, 359, 366, 366, 410, 410, 415, 415, 449, 449, 459, 459, 468, 468, 477, 477, 484, 484, 486, 486, 498, 498, 507, 507]}, "(0, ζ, 0)": {"ζ = 0": [0, 0, 0, 121, 123, 140, 153, 154, 156, 161, 176, 181, 183, 191, 194, 199, 200, 211, 218, 222, 229, 239, 252, 252, 262, 262, 285, 289, 290, 303, 304, 314, 315, 316, 324, 328, 342, 346, 359, 368, 385, 394, 396, 401, 436, 445, 457, 463, 467, 469, 474, 477, 484, 484, 487, 496, 497, 501, 508, 514], "ζ = 1/4*": [39, 41, 71, 107, 110, 145, 156, 160, 169, 172, 175, 177, 184, 184, 192, 195, 196, 209, 209, 212, 234, 240, 243, 250, 266, 271, 277, 288, 299, 304, 304, 313, 315, 315, 327, 329, 342, 345, 361, 367, 387, 393, 397, 400, 436, 443, 459, 463, 469, 469, 473, 478, 479, 485, 488, 493, 498, 502, 508, 510], "ζ = 1/2": [76, 76, 79, 79, 133, 133, 160, 160, 165, 165, 185, 185, 186, 186, 190, 190, 201, 201, 205, 205, 231, 231, 244, 244, 273, 273, 282, 282, 305, 305, 307, 307, 315, 315, 329, 329, 342, 342, 364, 364, 390, 390, 399, 399, 439, 439, 462, 462, 471, 471, 473, 473, 483, 483, 487, 487, 504, 504, 505, 505]}, "(0, 0, ζ)": {"ζ = 0": [0, 0, 0, 121, 122, 140, 153, 154, 156, 161, 174, 177, 182, 183, 194, 199, 200, 211, 218, 222, 229, 239, 252, 260, 262, 262, 265, 285, 289, 302, 303, 304, 315, 324, 327, 328, 342, 346, 368, 369, 385, 396, 397, 401, 436, 445, 457, 463, 467, 469, 474, 477, 482, 484, 487, 496, 497, 501, 501, 514], "ζ = 1/4*": [62, 66, 96, 126, 136, 137, 145, 147, 157, 158, 168, 172, 184, 185, 189, 193, 200, 204, 226, 230, 235, 239, 243, 250, 260, 262, 268, 270, 273, 290, 294, 298, 324, 326, 339, 339, 351, 358, 369, 374, 387, 395, 396, 399, 437, 445, 457, 464, 468, 468, 473, 474, 484, 485, 486, 491, 496, 500, 506, 513], "ζ = 1/2": [107, 107, 116, 116, 125, 125, 157, 157, 169, 169, 171, 171, 177, 177, 189, 189, 212, 212, 216, 216, 232, 232, 246, 246, 261, 261, 266, 266, 269, 269, 285, 285, 321, 321, 356, 356, 362, 362, 374, 374, 392, 392, 397, 397, 441, 441, 463, 463, 468, 468, 472, 472, 486, 486, 486, 486, 498, 498, 511, 511]}}, "density_of_states": {"bin_width_cm-1": 40, "percent_of_modes": [0, 1, 3, 10, 13, 10, 11, 7, 7, 7, 5, 13, 13]}, "mean_frequency_cm-1": 308, "mean_frequency_by_element_cm-1": {"Al": 256, "Si": 355, "P": 310}, "debye_temperature_of_the_mean_frequency_K": 591, "widest_gap_cm-1": 15, "branch_groups": [{"branches": 44, "range_cm-1": [0, 421], "kinetic_energy_percent": {"P": 61, "Al": 27, "Si": 12}}, {"branches": 16, "range_cm-1": [436, 514], "kinetic_energy_percent": {"P": 57, "Si": 42}}], "zero_point_energy_meV_per_atom": 57.3, "vibrational_free_energy_meV_per_atom": {"50 K": 57, "100 K": 56, "200 K": 48, "298 K": 31, "600 K": -58, "1000 K": -234}, "vibrational_entropy_J_per_K_mol_atoms": {"50 K": 0.7, "100 K": 3.9, "200 K": 12.5, "298 K": 20.0, "600 K": 35.7, "1000 K": 48.0}, "isochoric_heat_capacity_J_per_K_mol_atoms": {"50 K": 2.1, "100 K": 8.1, "200 K": 16.7, "298 K": 20.5, "600 K": 23.7, "1000 K": 24.5}, "isochoric_specific_heat_at_298_K_J_per_g_K": 0.691, "mean_on_site_force_constant_N_per_m": {"Al": 120, "Si": 245, "P": 203}, "rms_displacement_along_one_axis_at_298_K_Å": {"Al": 0.086, "Si": 0.074, "P": 0.072}, "rms_displacement_along_one_axis_at_0_K_Å": {"Al": 0.054, "Si": 0.047, "P": 0.046}, "rms_displacement_by_axis_at_298_K_Å": {"Al": {"a": 0.074, "b": 0.098, "c": 0.084}, "Si": {"a": 0.075, "b": 0.068, "c": 0.077}, "P": {"a": 0.071, "b": 0.073, "c": 0.073}}}, "structure": {"cell": {"a": 5.886, "b": 9.886, "c": 6.114}, "sites": [["Al", "4a", 0, 0, 0], ["Si", "4c", 0.0001, 0.25, 0.4378], ["P", "4c", 0.1136, 0.25, 0.0878], ["P", "8d", 0.1101, 0.0588, 0.6068]], "relaxed_in": "r²SCAN", "starting_structure": "a measured one from the Crystallography Open Database"}, "ground_state": {"method": "r²SCAN", "program": "dft", "energy_above_hull_meV_per_atom": 12, "magnetic_order": "none"}, "notes_on_the_results": {"notes": ["The optical frequencies at Γ are without the shift of the longitudinal modes, which takes none above the highest.", "The zone's boundary is listed only where a wave doubles the cell. The softest mode there has 63% of its kinetic energy on P, 20% on Al and 17% on Si, and moves the atoms mostly along a.", "The remaining notes are on the crystal's structure and ground state.", "At its size, the gap in r²SCAN is typically 20 to 40% too narrow, by our tests, and can be under half the real one."]}, "run_times": {"this_property": ["r²SCAN single point, 81 runs: from 17 s (20 atoms, 192 k-points) to 86 s (40 atoms, 96 k-points) on 16 vCPUs, summing to 55 min.", "r²SCAN DFPT permittivity and Born charges with their ground state (20 atoms, 48 k-points, 280-point k-mesh for the density and further k-points of its own for the field's response): 68 s on 16 vCPUs (AMD EPYC).", "phonopy, phonon spectrum and thermal properties from given force constants (20 atoms): 8 s on 4 vCPUs (Intel Xeon).", "phonopy, phonon density of states from given force constants (20 atoms): 2 s on 4 vCPUs (Intel Xeon).", "phonopy, phonon dispersion from given force constants (20 atoms): 2 s on 4 vCPUs (Intel Xeon).", "Together these used 15 vCPU-hours."]}}